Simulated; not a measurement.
{"material": "amorphous Si₂₂Ge₂₀Te₅₈", "family": "selector and phase-change alloys", "design": {"base": "Te", "second": "Si", "second_percent": 22, "third": "Ge", "third_percent": 20, "fourth": null, "fourth_percent": 0}, "nominal_atomic_percent": {"Ge": 20.0, "Si": 22.0, "Te": 58.0}, "method": "One cell of this glass, which learned potentials quenched from the melt and DFT then relaxed. One cell's values scatter about the glass's. The melts were cooled under a load, which was chosen to bring six trial glasses near their measured densities. So fast a quench leaves more disorder than a real glass has, and the composition may really crystallise or unmix. VASP then calculated the cells in r²SCAN+rVV10 at one k-point, without spin. A learned potential proposes how the ions follow a strain or a field, and directions in which it slides are pinned. That can leave one cell's modulus a fifth too high. The moduli are Voigt's averages, an upper bound. Neighbours are counted within 0.4 Å of the sum of their covalent radii but not across four-membered rings, and their means are over the atoms. The mean bond length averages each kind of bond's median. The formation energy is from the elements' crystals and molecules, with no correction. The electrons' responses are plain r²SCAN's. The spectrum is of independent electrons on a finer mesh, with the empty bands raised by HSE06's shift. Tauc's line is fitted where α is 100,000 to 400,000 per cm. The index is at 1550 nm, from that spectrum alone. The index leaves out the defects' absorption, below the Tauc gap or under 0.25 eV in r²SCAN. A nearly gapless cell's index can be a fifth from the others'.", "check_against_measurements": {"summary": "Against measurements on chalcogenide films and glasses, this method's mean error, and its root-mean-square error in a change, were: density 3% low and 4% (32 cases, and 1 with no value); Young's modulus 14% low and 20% (32 cases); index 7% high and 11% (18 cases); dielectric constant κ 4% high and 24% (8 cases, and 2 with no value); Tauc gap 22% low and 29% (27 cases). Over amorphous materials of all sorts, they were 1% high and 2% for 50 bond lengths, and 1% high and 13% for 53 coordination numbers. Between like materials the Tauc gap did no better than predicting no change. There were too few cases to judge dielectric constant κ. No formation energy or thermal conductivity was compared.", "properties": {"density": {"bar": "met", "least_change_taken_as_resolved": "10%"}, "Young's modulus": {"bar": "missed, with an error in a change of 20%, against a bar of 13% and 44% for predicting no change", "least_change_taken_as_resolved": "22%"}, "refractive index": {"bar": "missed, with an error in a change of 11%, against a bar of 3.5% and 22% for predicting no change", "least_change_taken_as_resolved": "13%"}, "mean bond length": {"bar": "missed, with an error in a change of 2.7% among films, against a bar of 2% and 22% for predicting no change", "least_change_taken_as_resolved": "4%"}, "mean coordination number": {"bar": "missed, with an error in a change of 13% (15% among films), against a bar of 10% and 69% for predicting no change", "least_change_taken_as_resolved": "17%"}}, "failed": {"Tauc gap, between like materials": "an error in a change of 29%, against a bar of 9% and 24% for predicting no change"}}, "atoms_in_the_cell": {"Ge": 20, "Si": 22, "Te": 58}, "density_g_per_cm3": 4.661, "youngs_modulus_gpa": 21.157, "mean_coordination": 2.84, "mean_bond_length_angstrom": 2.598, "formation_energy_ev_per_atom": 0.039, "bulk_modulus_gpa": 14.866, "shear_modulus_gpa": 8.377, "failures": [], "structure_from_the_learned_potential": {"cubic_cell_side_angstrom": 14.985, "positions_angstrom": {"Ge": [[8.52, 11.119, 6.159], [3.402, 9.582, 2.02], [14.539, 6.84, 6.574], [14.429, 7.68, 2.191], [1.14, 11.397, 2.354], [14.123, 14.624, 1.858], [1.413, 11.632, 6.471], [7.717, 3.209, 10.386], [11.587, 2.197, 9.767], [3.899, 1.16, 14.211], [1.952, 6.061, 4.361], [11.915, 3.563, 1.313], [5.646, 11.815, 8.443], [12.443, 10.898, 2.002], [10.642, 11.884, 12.52], [9.388, 6.267, 8.883], [3.905, 7.283, 1.144], [2.762, 0.384, 12.171], [8.671, 8.595, 5.803], [13.672, 4.734, 5.432]], "Si": [[13.956, 2.538, 6.576], [11.119, 14.713, 0.308], [14.155, 10.103, 11.014], [11.28, 6.994, 3.325], [4.185, 3.408, 1.578], [11.32, 1.218, 13.481], [7.044, 6.594, 8.477], [4.112, 13.602, 9.194], [14.839, 7.029, 10.125], [7.718, 7.714, 11.769], [1.74, 0.915, 7.137], [10.717, 13.451, 6.819], [13.558, 1.834, 13.059], [4.61, 11.281, 5.159], [12.271, 1.229, 7.605], [3.561, 14.842, 1.209], [8.241, 9.558, 13.167], [4.78, 0.836, 9.002], [7.307, 0.06, 0.955], [6.484, 3.217, 1.054], [5.954, 6.972, 14.842], [1.49, 7.556, 12.787]], "Te": [[3.543, 2.329, 10.629], [6.513, 9.418, 0.031], [9.915, 6.538, 11.392], [5.664, 9.82, 3.478], [0.498, 2.533, 8.621], [4.143, 1.464, 6.637], [11.519, 0.785, 2.508], [3.051, 3.6, 14.344], [0.733, 11.546, 12.31], [0.363, 9.204, 8.962], [14.356, 2.922, 0.14], [1.886, 5.807, 10.984], [4.284, 5.474, 3.121], [10.57, 9.615, 14.056], [6.807, 8.781, 9.677], [10.387, 12.147, 4.676], [5.546, 13.343, 1.518], [12.862, 8.689, 4.261], [4.117, 13.217, 11.689], [1.64, 13.629, 8.429], [0.091, 0.022, 12.031], [14.508, 9.898, 0.562], [6.566, 1.63, 13.928], [7.773, 1.827, 2.71], [2.025, 5.552, 6.848], [6.428, 12.843, 5.985], [2.801, 12.87, 4.481], [13.962, 12.503, 3.685], [0.261, 0.9, 5.112], [13.189, 5.844, 8.709], [13.907, 7.866, 12.428], [7.599, 5.475, 1.151], [7.208, 0.707, 9.403], [9.085, 8.274, 3.227], [1.717, 8.668, 3.933], [11.962, 6.57, 0.961], [9.003, 13.347, 0.301], [9.266, 12.15, 8.43], [0.101, 4.637, 3.214], [5.761, 4.545, 9.0], [10.502, 0.294, 11.251], [1.701, 13.365, 0.461], [3.692, 10.219, 7.272], [5.778, 6.169, 12.484], [10.68, 7.936, 7.351], [11.151, 4.786, 4.627], [10.155, 3.29, 14.193], [13.14, 3.619, 11.297], [1.575, 6.527, 0.122], [12.949, 13.813, 7.971], [3.216, 1.591, 3.01], [9.691, 3.672, 8.457], [6.584, 7.077, 6.089], [11.933, 10.814, 10.286], [7.96, 11.606, 11.804], [10.078, 0.879, 6.395], [2.799, 9.664, 12.415], [12.923, 13.041, 14.885]]}}, "structure_relaxed_by_dft": {"cubic_cell_side_angstrom": 14.999, "positions_angstrom": {"Ge": [[8.514, 11.124, 6.154], [3.314, 9.62, 2.017], [14.71, 6.778, 6.534], [14.464, 7.662, 2.257], [1.206, 11.45, 2.376], [14.185, 14.563, 1.874], [1.382, 11.693, 6.531], [7.726, 3.266, 10.454], [11.581, 2.259, 9.762], [3.842, 1.224, 14.209], [2.016, 5.915, 4.28], [12.061, 3.53, 1.376], [5.711, 11.849, 8.445], [12.476, 10.906, 1.986], [10.634, 12.003, 12.539], [9.396, 6.287, 8.87], [3.92, 7.332, 1.112], [2.659, 0.381, 12.196], [8.638, 8.596, 5.794], [13.701, 4.724, 5.402]], "Si": [[13.968, 2.549, 6.575], [11.099, 14.686, 0.298], [14.108, 10.123, 11.016], [11.318, 7.02, 3.384], [4.156, 3.434, 1.532], [11.3, 1.18, 13.48], [7.045, 6.631, 8.494], [4.151, 13.596, 9.266], [14.815, 6.997, 10.05], [7.75, 7.79, 11.77], [1.77, 0.889, 7.19], [10.767, 13.422, 6.872], [13.539, 1.798, 13.052], [4.573, 11.396, 5.193], [12.272, 1.273, 7.62], [3.488, 14.939, 1.224], [8.264, 9.616, 13.191], [4.809, 0.813, 9.012], [7.295, 0.002, 0.996], [6.448, 3.178, 1.03], [5.963, 6.958, 14.841], [1.516, 7.549, 12.738]], "Te": [[3.465, 2.272, 10.585], [6.623, 9.375, 0.103], [9.901, 6.505, 11.4], [5.607, 9.975, 3.454], [0.477, 2.508, 8.652], [4.182, 1.411, 6.644], [11.58, 0.805, 2.472], [3.147, 3.747, 14.27], [0.739, 11.54, 12.283], [0.165, 9.222, 8.886], [14.472, 2.855, 0.064], [1.888, 5.822, 10.9], [4.361, 5.485, 3.071], [10.604, 9.704, 14.047], [6.874, 8.86, 9.668], [10.544, 12.017, 4.769], [5.453, 13.435, 1.663], [12.97, 8.664, 4.355], [4.138, 13.273, 11.778], [1.673, 13.636, 8.541], [0.017, 14.997, 11.961], [14.609, 9.894, 0.623], [6.525, 1.514, 13.965], [7.832, 1.828, 2.654], [2.11, 5.243, 6.721], [6.453, 12.906, 5.991], [2.758, 12.999, 4.574], [13.99, 12.454, 3.731], [0.268, 0.852, 5.173], [13.255, 5.731, 8.588], [13.942, 7.821, 12.377], [7.632, 5.398, 1.032], [7.22, 0.748, 9.471], [9.122, 8.291, 3.237], [1.777, 8.555, 3.997], [11.979, 6.64, 1.013], [8.997, 13.274, 0.473], [9.235, 12.154, 8.448], [0.079, 4.582, 3.135], [5.773, 4.563, 9.018], [10.405, 0.386, 11.225], [1.685, 13.4, 0.452], [3.691, 10.278, 7.314], [5.771, 6.282, 12.442], [10.675, 7.946, 7.314], [11.166, 4.803, 4.677], [10.292, 3.305, 14.288], [13.077, 3.657, 11.365], [1.582, 6.565, 0.081], [12.981, 13.879, 8.032], [2.938, 1.732, 2.928], [9.641, 3.682, 8.449], [6.537, 7.115, 6.102], [11.876, 10.854, 10.31], [7.897, 11.7, 11.893], [10.084, 0.808, 6.411], [2.804, 9.669, 12.303], [12.923, 12.984, 14.928]]}}, "run_times": ["melt and quench on a learned NEP in LAMMPS, and an anneal on PET-MAD-S 1.6, 6 runs (100 atoms): 959 to 1,155 s each on 4 vCPUs (AMD EPYC).", "r²SCAN+rVV10 relaxation in VASP, 6 runs (100 atoms): 499 to 1,555 s each on 16 vCPUs (AMD EPYC, Intel Xeon).", "r²SCAN response to a field in VASP, 4 runs (100 atoms): 1,399 to 2,184 s each on 16 vCPUs (Intel Xeon).", "r²SCAN+rVV10 force constants in VASP, 4 runs (100 atoms): 465 to 841 s each on 16 vCPUs (AMD EPYC, Intel Xeon).", "r²SCAN+rVV10 elastic constants in VASP, 6 runs (100 atoms): 906 to 1,531 s each on 16 vCPUs (AMD EPYC, Intel Xeon).", "HSE06 levels in VASP, 4 runs (100 atoms): 129 to 204 s each on 16 vCPUs (AMD EPYC, Intel Xeon).", "r²SCAN optical spectrum in VASP, 4 runs (100 atoms): 478 to 591 s each on 16 vCPUs (AMD EPYC, Intel Xeon)."]}